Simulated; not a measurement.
{"formula": "Sr3GaSb3", "space_group": "Cmce", "property": "refractive index and optical absorption", "method": {"name": "r²SCAN+rVV10 by independent particles, moved to HSE06's gap, without excitons, local fields, phonons or spin–orbit coupling", "program": "dft", "known_error": "In our tests on 54 crystals with direct gaps over 1.2 eV, it missed the refractive index measured below the gap by 3% on average, while Abbe numbers were about a quarter too high, and absorption near the edge was often only half the measured."}, "notes": ["If p, d or f levels of Sb form a band edge, spin–orbit coupling mixes them, which can brighten a weak or forbidden transition, though not one that parity forbids, and can shrink the spread between polarisations.", "The remaining notes are on the crystal's structure and ground state.", "The ground state's band edges weren't searched for again with spin–orbit coupling, so its gap with that may be too wide. The ground state's two gaps alone don't show whether spin–orbit coupling has inverted the bands.", "With spin–orbit coupling a gap in r²SCAN+rVV10 is usually too narrow, unless the bands are inverted, so it needn't be nearer the real one than the gap without."], "caution": "Some of these results are doubtful; see the notes after them.", "structure": {"cell": {"a": 20.444, "b": 6.862, "c": 13.488}, "sites": [["Sr", "8f", 0, 0.1953, 0.1432], ["Sr", "16g", 0.175, 0.202, 0.872], ["Ga", "8d", 0.4122, 0, 0], ["Sb", "8f", 0, 0.2093, 0.3915], ["Sb", "16g", 0.1612, 0.2149, 0.6237]], "relaxed_in": "r²SCAN+rVV10", "starting_structure": "a calculated one from the Alexandria database"}, "values": {"refractive_index_at_long_wavelengths": 3.21, "electronic_permittivity": 10.3, "refractive_index_at_589_nm": 3.83, "refractive_index_at_589_nm_by_polarisation": {"along a": 4.02, "along b": 3.83, "along c": 3.64}, "birefringence_at_long_wavelengths": 0.126, "birefringence_at_589_nm": 0.381, "abbe_number": null, "onset_of_direct_absorption_at_1_per_μm_eV": 1.15, "onset_above_band_gap_eV": 0.59, "onset_of_direct_absorption_at_10_per_μm_eV": 1.75, "direct_absorption_at_589_nm_per_μm": 18, "efficiency_of_an_ideal_solar_cell_0.5_μm_thick_by_direct_absorption_percent": 11.8}, "ground_state": {"method": "r²SCAN+rVV10", "program": "dft", "energy_above_hull_meV_per_atom": 5, "magnetic_order": "none"}, "notes_on_the_results": {"notes": ["Every transition is moved up by 0.25 eV, which makes the least direct gap 0.56 eV, as in HSE06. That is also its band gap.", "The transition across r²SCAN+rVV10's least direct gap, at Γ, is forbidden or nearly so: its Kane energy 2|p|²/m is under 0.01 eV. The first transition at that point whose mean Kane energy is 1 eV or more lies 1.09 eV higher.", "Direct absorption that is under 1 per μm, but can still matter in a thick piece, begins at the least direct gap of 0.56 eV.", "Some polarisation reaches 1 per μm at 1.12 eV, and at 1.38 eV all of them do, a spread of 0.26 eV. By axis, it is first reached at 1.38 eV along a, 1.13 eV along b and 1.12 eV along c.", "Up to 8 eV, the mean ε₂, smoothed by 0.1 eV, has a peak of 12 at 2.9 eV.", "Light of 589 nm lies above the direct gap, so the index there is the real part of a complex one, which we haven't tested and which can change fast with the wavelength. The mean index doesn't rise from 656 nm to 486, where it is 3.79 and 3.70, so it has no Abbe number.", "Sunlight (AM1.5G) offers 64.5 mA/cm² above the band gap of 0.56 eV, of which a film 500 nm thick on a mirror, with no reflection at its front, absorbs 45.1. With only the radiative loss of a perfect absorber with that gap, a film's efficiency would be 11.8%.", "Spin–orbit coupling, which is left out, narrows the least direct gap by 0.22 eV, and may move the onsets by as much. A solar cell's efficiency could be far from this one.", "The onsets share the error of HSE06's gap. In our tests on 27 semiconductors to which it gave under 1 eV, HSE06 missed the measured gap by 0.2 eV on average.", "The remaining notes are on the crystal's structure and ground state.", "The crystal lies 5 meV per atom above another structure of this formula, a measured one (COD 7222863) in space group P2_1/c.", "In r²SCAN+rVV10, a gap as narrow as this crystal's is often half the real one, or less."]}, "run_times": {"this_property": ["HSE06 single point with band energies (28 atoms, 6 k-points, bands at 2 k-points): 29 s on 32 vCPUs (Intel Xeon).", "r²SCAN+rVV10 single point with independent-particle optics (28 atoms, 45 k-points, 398 bands, k·p interpolation between the k-points): 4.5 min on 16 vCPUs (Intel Xeon).", "r²SCAN+rVV10 single point with independent-particle optics (28 atoms, 45 k-points, 1 k-point for the optics, 97 empty bands): 26 s on 16 vCPUs (AMD EPYC).", "Together these used 95 vCPU-minutes."]}}